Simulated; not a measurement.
{"formula": "Ag2MgGeO4", "space_group": "I-4", "property": "point defect", "of": {"defect": "Al on Mg's site"}, "method": {"name": "HSE06 supercell at one k-point, with the atoms held where r²SCAN left them after a search in PBEsol, and corrected for its size", "program": "VASP 6.6.1, with our DFT code for the band gap and the permittivities, and pydefect 0.10.1 for the correction", "known_error": "Twenty donors' levels were 0.13 eV from measured ones on average, but the eight deeper than 0.1 eV were 0.3 off and the worst 1.2."}, "notes": ["Charges from +1 to −1 were calculated, in a supercell of 64 atoms whose images lie 10.1 Å apart. There, at one mean-value k-point, away from Γ, VASP relaxed nine defect structures with PBEsol, and then, with r²SCAN, the best at each charge that the defect held. A relaxation stops, often at its first step in the second functional, once it is predicted to gain under 4 meV more in the first or 8 meV in the second, and that gain is counted. One that runs out of steps may have up to 50 meV left. The size correction (after Kumagai and Oba) uses a static permittivity of 8.4 to 12.4 by axis.", "Only the nearest neighbours are listed, so longer bonds may be left out.", "A shallow level's depth isn't the hybrid's own, since the model takes its mass and permittivity from the study in r²SCAN.", "The remaining notes are on the crystal's structure and ground state.", "r²SCAN puts Cu's and Ag's filled d levels too high, so such a compound's gap is typically 0.8 to 1.5 eV too narrow, and can close."], "caution": "Some of these results are doubtful; see the notes after them.", "structure": {"cell": {"a": 5.054, "c": 8.599}, "sites": [["Ag", "2a", 0, 0, 0], ["Ag", "2c", 0, 0.5, 0.25], ["Mg", "2b", 0, 0, 0.5], ["Ge", "2d", 0, 0.5, 0.75], ["O", "8g", 0.1624, 0.2665, 0.6324]], "relaxed_in": "r²SCAN", "starting_structure": "a calculated one from the Alexandria database"}, "values": {"host_band_gap_eV": 1.98, "stable_charges": [1, 0], "further_charges_may_be_stable": true, "transition_levels": [{"charges": "+1/0", "above_valence_band_eV": 1.93, "below_conduction_band_eV": 0.05, "kind": "shallow donor"}]}, "ground_state": {"method": "r²SCAN", "program": "our DFT code", "energy_above_hull_meV_per_atom": 42, "magnetic_order": "none"}, "notes_on_the_results": {"notes": ["VASP then ran HSE06 on two of the defect's structures and on the perfect cell, with the atoms held. Those are the states that were stable in r²SCAN or might become so, and the hybrid hasn't tested any other charge. The valence-band top is the perfect cell's highest level, moved by r²SCAN's step from its k-point to the true top, and the gap of 2.0 eV is HSE06's by our DFT code.", "As the Fermi level rises through the gap, the defect's charge goes from +1 to 0. (+1/0) is shallow: no deeper state of its electron was found, and a hydrogen-like model with a calculated band mass of 0.31 free-electron masses binds it by roughly 0.047 eV. No negative state was found to be stable in the gap.", "Counting from the valence-band top, the study from r²SCAN's energies, in the same gap, has (+1/0) shallow, about 0.047 eV from the conduction-band bottom by a hydrogen-like model.", "At a charge of +1, it has 4 O at 1.77 Å, where Mg had 4 O at 1.95 Å.", "In HSE06 some of the charge is in a band at a charge of 0, so that state is left out.", "At a charge of −1 the extra electrons spread widely from each of the search's usual starting structures that settled in PBEsol, whose conduction band lies too low. So three distorted starting structures were relaxed again at a k-point where that band lies 0.96 eV higher. None gave a settled structure with those electrons localised in the gap. A DX centre isn't ruled out.", "These further numbers aren't settled. A state at a charge of 0 isn't counted, since some of the charge is in a band. If it is counted, then by HSE06's own states, at +1 and 0, (+1/0) lies 0.32 eV inside the conduction band. The energy of so spread an electron depends on the cell. At its one k-point, the perfect crystal's lowest empty level lies 0.72 eV above the conduction-band bottom, and the electron gains up to 0.15 eV by exchange with itself."]}, "run_times": {"this_property": ["Our DFT code, r²SCAN single point (8 atoms, 75 k-points): 3 s on 4 vCPUs (AMD EPYC 9R05).", "Our DFT code, HSE06 single point with band energies (8 atoms, 128 k-points, bands at 1 k-point): 35 s on 16 vCPUs (Intel Xeon).", "Our DFT code, r²SCAN single point with band energies (8 atoms, 6×6×6 k-mesh, bands at 4 k-points): 6 s on 4 vCPUs (Intel Xeon 6975P-C).", "Our DFT code, r²SCAN DFPT Γ-point phonons, permittivity and Born charges with their ground state (8 atoms, 6×6×6 k-mesh, further k-points of its own for the field's response): 1.9 min on 4 vCPUs (AMD EPYC 9R45).", "pydefect, finite-size charge corrections, 9 runs: 2 to 4 s each on 4 vCPUs (AMD EPYC), summing to 22 s.", "Its runs, timed or not, include those on the perfect crystal, and the semilocal search for the defect's structures."]}}